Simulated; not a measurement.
{"formula": "RbLi6TaO6", "space_group": "R-3m", "property": "refractive index and optical absorption", "method": {"name": "r²SCAN by independent particles, moved to HSE06's gap, without excitons, local fields, phonons or spin–orbit coupling", "program": "dft", "known_error": "In our tests on 54 crystals with direct gaps over 1.2 eV, it missed the refractive index measured below the gap by 3% on average, while Abbe numbers were about a quarter too high, and absorption near the edge was often only half the measured."}, "notes": ["The onsets share the error of HSE06's gap. In our tests on 35 oxides of early transition metals to which it gave over 4 eV, HSE06's gap was always wider than the measured one, mostly an edge of absorption, by 1.0 eV on average.", "The remaining notes are on the crystal's structure and ground state.", "In a wide-gap oxide of Ti, V, Nb, Ta, Mo or W, the gap in r²SCAN is typically 0 to 15% below the measured edge of absorption, by our tests."], "caution": "Some of these results are doubtful; see the notes after them.", "structure": {"cell": {"a": 8.238, "c": 7.244}, "sites": [["Rb", "3a", 0, 0, 0], ["Li", "18g", 0.3433, 0, 0.5], ["Ta", "3b", 0, 0, 0.5], ["O", "18h", 0.1183, 0.8817, 0.652]], "relaxed_in": "r²SCAN", "starting_structure": "a calculated one, made by putting other elements into a structure from the Materials Project or the Crystallography Open Database and relaxing it with the learned potential PET-OMat"}, "values": {"refractive_index_at_long_wavelengths": 1.8, "electronic_permittivity": 3.22, "refractive_index_at_589_nm": 1.82, "refractive_index_at_589_nm_by_polarisation": {"across c": 1.83, "along c": 1.8}, "birefringence_at_long_wavelengths": 0.036, "birefringence_at_589_nm": 0.039, "abbe_number": 44, "onset_of_direct_absorption_at_1_per_μm_eV": 6.51, "onset_above_band_gap_eV": 0.38, "onset_of_direct_absorption_at_10_per_μm_eV": 6.64, "direct_absorption_at_589_nm_per_μm": 0, "efficiency_of_an_ideal_solar_cell_0.5_μm_thick_by_direct_absorption_percent": 0.0}, "ground_state": {"method": "r²SCAN", "program": "dft", "energy_above_hull_meV_per_atom": 0, "magnetic_order": "none"}, "notes_on_the_results": {"notes": ["Every transition is moved up by 1.16 eV, which makes the least direct gap 6.37 eV, as in HSE06. The band gap in HSE06 is 6.12 eV, and without phonons nothing is absorbed between the two.", "The transition across r²SCAN's least direct gap, at Γ, is forbidden or nearly so: its Kane energy 2|p|²/m is under 0.01 eV. The first transition at that point whose mean Kane energy is 1 eV or more lies 0.32 eV higher.", "The polarisations' onsets lie close together: their spread, from where one reaches 1 per μm to where all do, is 0.07 eV.", "Up to 13 eV, the mean ε₂, smoothed by 0.1 eV, has peaks of 5.0 at 7.4 eV and 4.6 at 10.4 eV.", "Spin–orbit coupling, which is left out, narrows the least direct gap by 0.07 eV, and may move the onsets by as much."]}, "run_times": {"this_property": ["HSE06 single point with band energies (14 atoms, 54 k-points, bands at 3 k-points): 13 s on 16 vCPUs (Intel Xeon).", "r²SCAN single point with independent-particle optics (14 atoms, 128 k-points, 78 bands, k·p interpolation between the k-points): 39 s on 4 vCPUs (Intel Xeon).", "r²SCAN single point with independent-particle optics (14 atoms, 128 k-points, 1 k-point for the optics, 29 empty bands): 12 s on 4 vCPUs (Intel Xeon).", "Together these used 6.9 vCPU-minutes."]}}